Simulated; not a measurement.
{"formula": "Ca9Al4", "space_group": "I4/m", "property": "electric field gradients and quadrupole couplings", "method": {"name": "r²SCAN", "program": "dft", "known_error": "These runs use the DFT code's usual PAW data, as the ground state did."}, "notes": ["The gradients are for atoms at rest. Vzz is the tensor's principal value of largest size. A coupling is the size of eQVzz/h, for the isotope's tabulated quadrupole moment Q (Stone, IAEA, INDC(NDS)-0833, 2021). A site's number counts its element's sites in the structure's order.", "The gradients are those of the magnetic state, whose order, uneven filling of the orbitals or slight distortion can give a site a gradient or an asymmetry that the structure's symmetry forbids. Where it makes a site's atoms differ, the largest is given. An NQR line leaves out the hyperfine field of that order, which would split it."], "caution": "Some of these results are doubtful; see the notes after them.", "values": {"sites": {"Ca1": {"Vzz_1e21_V_per_m2": 2.58, "asymmetry": 0.0, "isotope": "43Ca", "quadrupole_coupling_size_MHz": 2.55, "highest_NQR_line_MHz": 0.546}, "Ca2": {"Vzz_1e21_V_per_m2": 2.07, "asymmetry": 0.07, "isotope": "43Ca", "quadrupole_coupling_size_MHz": 2.04, "highest_NQR_line_MHz": 0.438}, "Ca3": {"Vzz_1e21_V_per_m2": 0.82, "asymmetry": 0.06, "isotope": "43Ca", "quadrupole_coupling_size_MHz": 0.808, "highest_NQR_line_MHz": 0.173}, "Al": {"Vzz_1e21_V_per_m2": -1.72, "asymmetry": 0.71, "Vzz_axis": "along c", "isotope": "27Al", "quadrupole_coupling_size_MHz": 6.09, "highest_NQR_line_MHz": 1.69}}}, "structure": {"cell": {"a": 12.413, "c": 5.323}, "sites": [["Ca", "2a", 0, 0, 0], ["Ca", "8h", 0.1129, 0.3793, 0], ["Ca", "8h", 0.3115, 0.6045, 0], ["Al", "8h", 0.0989, 0.7629, 0]], "relaxed_in": "r²SCAN", "starting_structure": "a guess, made by putting other elements into a structure that a learned potential had relaxed, and scaling its cell"}, "ground_state": {"method": "r²SCAN", "program": "dft", "energy_above_hull_meV_per_atom": 37, "magnetic_order": "antiferromagnetic"}, "notes_on_the_results": {"notes": ["By Löwdin's projections in the DFT code, Al's p orbital along the axis of Vzz holds 1.04 electrons, and the two across it 0.91 each on average. These counts move charge from anions to cations, so they compare only between sites with like neighbours, and to about 0.03 electron. In our tests an imbalance of under 0.2 electron followed the gradient poorly.", "At Ca1, Ca2 and Ca3, a coarser mesh of k-points may change the gradient by up to a quarter, or by 0.04 × 10²¹ V/m² where it is small.", "The remaining notes are on the crystal's structure and ground state.", "Only some starts reach its moments, and DFT often gives such a metal moments that the real one lacks, so this one's may not be real."]}, "run_times": {"this_property": ["r²SCAN single point with electric field gradients (26 atoms, 126 k-points, spin-polarised): 71 s on 16 vCPUs (Intel Xeon).", "r²SCAN single point with electric field gradients on a coarser k-mesh as a check (26 atoms, 72 k-points, spin-polarised): 2.6 min on 4 vCPUs (Intel Xeon).", "r²SCAN single point, 2 runs (26 atoms, 160 k-points, spin-polarised): 1.8 to 2.0 min each on 16 vCPUs (AMD EPYC).", "Together these used 91 vCPU-minutes."]}}